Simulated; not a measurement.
{"formula": "Ti2WB6", "space_group": "P6/mmm", "property": "relaxed structure and formation energy", "method": {"name": "r²SCAN", "program": "dft", "known_error": "On alloys and other crystals with few anions or none in our tests, it missed measured formation enthalpies by 0.05 eV per atom and volumes by 1.5% on average. Its competing phases and elements may have used any of our builds. Put on one zero, their energies agreed within 0.13 meV per atom in nine of ten, but about one magnetic run in fifty ended in another state."}, "notes": ["A learned potential took the relaxation's first steps, and DFT finished it. No distortion of lower symmetry was looked for, except any that an order of spins or orbitals brings, so the crystal may be unstable against one.", "The values with spin–orbit coupling rest on a further run, with no atom moved. All the others leave it out.", "The hull is built from a list of measured and predicted phases of these elements, in the same method. Most of those were relaxed by a learned potential and then loosely by DFT, which in a few left the potential's cell as it was.", "In our tests the cohesive energies of 22 transition metals missed by 0.4 eV per atom on average, and a compound carries its elements' errors in proportion.", "The states at the Fermi level are averaged over about 0.1 eV.", "The formation energy is relative to ω-Ti (lower in r²SCAN than its usual form), bcc W and α-rhombohedral B.", "Our list of phases has no other structure of this formula, so none was compared."], "structure": {"cell": {"a": 5.267, "c": 3.19}, "sites": [["Ti", "2c", "1/3", "2/3", 0], ["W", "1a", 0, 0, 0], ["B", "6k", 0.335, 0, 0.5]], "relaxed_in": "r²SCAN", "before_relaxation": {"source": "a calculated one from the Alexandria database", "space_group": "P6/mmm", "cell": {"a": 5.282, "c": 3.213}, "sites": [["Ti", "2c", "1/3", "2/3", 0], ["W", "1a", 0, 0, 0], ["B", "6k", 0.3351, 0, 0.5]]}}, "values": {"formation_energy_eV_per_atom": -0.818, "energy_above_hull_meV_per_atom": 48, "cohesive_energy_eV_per_atom": 6.87, "band_gap_eV": 0.0, "states_at_fermi_level_per_eV_per_atom": 0.27, "unenhanced_sommerfeld_coefficient_mJ_per_K2_per_mol_of_atoms": 0.63, "density_g_per_cm3": 7.46, "volume_Å3_per_atom": 8.51, "magnetic_order": "none", "formation_energy_with_spin_orbit_eV_per_atom": -0.81, "band_gap_with_spin_orbit_eV": 0.0, "states_at_fermi_level_with_spin_orbit_per_eV_per_atom": 0.27, "dimensions_of_bonding": 3, "is_polar": false, "nearest_neighbours_Å": {"B–B": 1.74, "Ti–B": 2.37, "W–B": 2.38}, "neighbours": {"Ti": "12 B at 2.37 Å, 5 Ti (3 at 3.04 and 2 at 3.19 Å) and 3 W at 3.04 Å", "W": "12 B at 2.38 Å, 6 Ti at 3.04 Å and 2 W at 3.19 Å", "B": "3 B (1 at 1.74 and 2 at 1.76 Å), 4 Ti at 2.37 Å and 2 W at 2.38 Å"}, "lowest_mixture_of_other_formulas": [{"formula": "TiB2", "space_group": "P6/mmm", "share_of_atoms": 0.667, "formation_energy_eV_per_atom": -1.115, "structure_is_from": "the Materials Project"}, {"formula": "WB2", "space_group": "P6_3/mmc", "share_of_atoms": 0.333, "formation_energy_eV_per_atom": -0.367, "structure_is_from": "our own calculations"}], "energy_above_that_mixture_meV_per_atom": 48}, "notes_on_the_results": {"notes": ["The relaxed crystal is itself among the listed phases, one from Alexandria.", "No lower state came from starting with parallel or opposed spins."]}, "run_times": {"relaxation_and_ground_state": ["The learned potential PET-MAD, first guess at the structure, which DFT may not use (9 atoms): 10 s on 4 vCPUs (AMD EPYC).", "r²SCAN single point, 10 runs: from 5 s (9 atoms, 175 k-points, spin-polarised) to 12 s (18 atoms, 294 k-points, spin-polarised, light settings) on 4 vCPUs (AMD EPYC), summing to 74 s.", "r²SCAN single point, 2 runs (18 atoms, spin-polarised, light settings): 7 s (264 k-points) and 9 s (288 k-points) on 16 vCPUs (AMD EPYC).", "r²SCAN relaxation (9 atoms, 588 k-points, 6 steps): 11 s on 4 vCPUs (AMD EPYC).", "r²SCAN single point with band energies (9 atoms, 768 k-points, bands at 255 k-points): 12 s on 4 vCPUs (AMD EPYC).", "r²SCAN single point with density of states (9 atoms, 324 k-points, 2,592-point k-mesh for the density of states): 10 s on 4 vCPUs (AMD EPYC).", "r²SCAN+SOC single point with density of states (9 atoms, 324 k-points, 2,592-point k-mesh for the density of states): 13 s on 16 vCPUs (AMD EPYC).", "Together these used 16 vCPU-minutes."]}}